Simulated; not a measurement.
{"formula": "Ce2(CN2)N2", "space_group": "P-3m1", "property": "phonon spectrum", "method": {"name": "harmonic phonons by finite displacements in r²SCAN", "program": "The DFT code for the forces and phonopy 4.13 for the interpolation, with our own scripts for the force constants and sums", "known_error": "In our tests of r²SCAN on insulators without moments, the highest optical frequency at Γ, without any longitudinal shift, was typically 1.3% from the measured one (91 crystals) and the entropy at 298 K 1.2% (62), with nine in ten within about 6 and 4%, but one soft polar mode was 30% too low."}, "notes": ["The force constants are from frozen waves at 8 distinct wavevectors, on a superlattice that is at least 15 Å across.", "The LO–TO splitting is from Born charges and ε∞ found by perturbation theory with r²SCAN.", "The optical frequencies at Γ are without the shift of the longitudinal modes.", "The sums over the modes are given whether or not the crystal survives to each temperature, and leave out anharmonicity and thermal expansion.", "An instability between the calculated wavevectors could be missed, as could a weak one to a uniform strain.", "The Debye temperature is that of a Debye spectrum with the same mean frequency, and can lie far from the usual one, which rests on the sound waves.", "The dispersion's lines are in the reciprocal axes of the conventional cell, and run from Γ up to the wave that doubles the primitive cell. A point with * is interpolated, which is least sure for the lowest branches, and can make a real mode imaginary. At ζ = 0 the longitudinal modes have their shift for that direction.", "The remaining notes are on the crystal's structure and ground state.", "The gap in r²SCAN is typically 20 to 30% too narrow, by our tests."], "values": {"has_imaginary_modes": false, "highest_frequency_cm-1": 2165, "optical_frequencies_at_gamma_cm-1": [105, 105, 188, 188, 209, 209, 211, 216, 351, 351, 421, 421, 459, 497, 633, 633, 1311, 2054], "highest_longitudinal_frequency_at_gamma_cm-1": 2165, "frequencies_at_zone_boundary_cm-1": {"A": [15, 15, 98, 102, 102, 165, 186, 186, 211, 211, 298, 352, 352, 420, 420, 459, 576, 633, 633, 1311, 2164], "L": [105, 116, 137, 146, 178, 185, 199, 211, 212, 217, 242, 302, 362, 379, 433, 556, 590, 635, 646, 1310, 2006], "M": [105, 130, 137, 144, 174, 188, 202, 204, 215, 221, 227, 302, 367, 371, 433, 551, 598, 635, 644, 1310, 2006]}, "dispersion_cm-1": {"(ζ, 0, 0)": {"ζ = 0": [0, 0, 0, 105, 105, 188, 209, 209, 211, 213, 216, 351, 421, 421, 459, 497, 562, 633, 638, 1311, 2054], "ζ = 1/8*": [25, 37, 72, 110, 128, 188, 203, 205, 210, 214, 219, 346, 397, 421, 448, 521, 566, 633, 639, 1311, 2045], "ζ = 1/4": [67, 70, 122, 130, 166, 188, 189, 202, 211, 212, 220, 327, 366, 423, 428, 548, 577, 634, 642, 1311, 2028], "ζ = 3/8*": [95, 107, 132, 151, 178, 188, 193, 202, 214, 217, 222, 308, 355, 395, 433, 554, 591, 635, 644, 1311, 2012], "ζ = 1/2": [105, 130, 137, 144, 174, 188, 202, 204, 215, 221, 227, 302, 367, 371, 433, 551, 598, 635, 644, 1310, 2006]}, "(ζ, ζ, 0)": {"ζ = 0": [0, 0, 0, 105, 105, 188, 209, 209, 211, 213, 216, 351, 421, 421, 459, 497, 562, 633, 638, 1311, 2054], "ζ = 1/6*": [79, 87, 129, 143, 174, 186, 188, 201, 208, 217, 218, 329, 357, 407, 436, 563, 568, 635, 642, 1311, 2022], "ζ = 1/4": [114, 127, 139, 166, 182, 184, 195, 201, 206, 221, 222, 295, 348, 376, 451, 570, 579, 637, 643, 1310, 2006], "ζ = 1/3*": [131, 131, 144, 177, 181, 181, 195, 204, 204, 224, 224, 276, 355, 355, 460, 578, 578, 641, 641, 1310, 2001], "ζ = 1/2": [105, 130, 137, 144, 174, 188, 202, 204, 215, 221, 227, 302, 367, 371, 433, 551, 598, 635, 644, 1310, 2006]}, "(0, 0, ζ)": {"ζ = 0": [0, 0, 0, 105, 105, 188, 188, 209, 209, 211, 285, 351, 351, 421, 421, 459, 576, 633, 633, 1311, 2165], "ζ = 1/8*": [6, 6, 31, 105, 105, 188, 188, 205, 209, 209, 288, 351, 351, 421, 421, 459, 576, 633, 633, 1311, 2165], "ζ = 1/4*": [11, 11, 61, 104, 104, 187, 187, 191, 210, 210, 293, 352, 352, 421, 421, 459, 576, 633, 633, 1311, 2165], "ζ = 3/8*": [14, 14, 86, 103, 103, 174, 187, 187, 210, 210, 297, 352, 352, 420, 420, 459, 576, 633, 633, 1311, 2165], "ζ = 1/2": [15, 15, 98, 102, 102, 165, 186, 186, 211, 211, 298, 352, 352, 420, 420, 459, 576, 633, 633, 1311, 2164]}}, "density_of_states": {"bin_width_cm-1": 200, "percent_of_modes": [34, 30, 16, 10, 0, 0, 5, 0, 0, 0, 5]}, "mean_frequency_cm-1": 434, "mean_frequency_by_element_cm-1": {"Ce": 156, "C": 828, "N": 475}, "debye_temperature_of_the_mean_frequency_K": 833, "widest_gap_cm-1": 689, "branch_groups": [{"branches": 17, "range_cm-1": [0, 598], "kinetic_energy_percent": {"N": 59, "Ce": 35}}, {"branches": 2, "range_cm-1": [633, 646], "kinetic_energy_percent": {"C": 65, "N": 35}}, {"branches": 1, "range_cm-1": [1308, 1312], "kinetic_energy_percent": {"N": 100}}, {"branches": 1, "range_cm-1": [2001, 2165], "kinetic_energy_percent": {"C": 71, "N": 29}}], "zero_point_energy_meV_per_atom": 80.7, "vibrational_free_energy_meV_per_atom": {"50 K": 81, "100 K": 79, "200 K": 69, "298 K": 51, "600 K": -37, "1000 K": -207}, "vibrational_entropy_J_per_K_mol_atoms": {"50 K": 1.3, "100 K": 5.3, "200 K": 13.7, "298 K": 20.5, "600 K": 34.8, "1000 K": 46.5}, "isochoric_heat_capacity_J_per_K_mol_atoms": {"50 K": 3.1, "100 K": 8.9, "200 K": 15.4, "298 K": 18.5, "600 K": 22.1, "1000 K": 23.6}, "isochoric_specific_heat_at_298_K_J_per_g_K": 0.372, "mean_on_site_force_constant_N_per_m": {"Ce": 242, "C": 827, "N": 310}, "rms_displacement_along_one_axis_at_298_K_Å": {"Ce": 0.069, "C": 0.091, "N": 0.097}, "rms_displacement_along_one_axis_at_0_K_Å": {"Ce": 0.031, "C": 0.06, "N": 0.063}, "rms_displacement_by_axis_at_298_K_Å": {"Ce": {"c": 0.067, "perpendicular to c": 0.07}, "C": {"c": 0.08, "perpendicular to c": 0.096}, "N": {"c": 0.084, "perpendicular to c": 0.103}}}, "structure": {"cell": {"a": 3.84, "c": 8.283}, "sites": [["Ce", "2d", "1/3", "2/3", 0.3258], ["C", "1a", 0, 0, 0], ["N", "2c", 0, 0, 0.1482], ["N", "2d", "1/3", "2/3", 0.6024]], "relaxed_in": "r²SCAN", "starting_structure": "a calculated one, made by putting other elements into a structure from the Materials Project or the Crystallography Open Database and relaxing it with the learned potential PET-OMat"}, "ground_state": {"method": "r²SCAN", "program": "dft", "energy_above_hull_meV_per_atom": 0, "magnetic_order": "none"}, "notes_on_the_results": {"notes": ["The zone's boundary is listed only where a wave doubles the cell. The softest mode there has 83% of its kinetic energy on Ce and 17% on N, and moves the atoms mostly perpendicular to c."]}, "run_times": {"this_property": ["r²SCAN single point, 9 runs (7 atoms, 256 k-points): 5 to 12 s each on 4 vCPUs (AMD EPYC), summing to 1.7 min.", "r²SCAN single point, 46 runs: from 7 s (14 atoms, 128 k-points) to 41 s (28 atoms, 64 k-points) on 16 vCPUs, summing to 16 min.", "r²SCAN DFPT permittivity and Born charges with their ground state (7 atoms, 243 k-points, 400-point k-mesh for the field's response in a reduced basis, 1,176-point k-mesh for the sum of the electric susceptibility): 42 s on 16 vCPUs (AMD EPYC).", "phonopy, phonon spectrum and thermal properties from given force constants (7 atoms): 2 s on 4 vCPUs (Intel Xeon).", "phonopy, phonon density of states from given force constants (7 atoms): 2 s on 4 vCPUs (Intel Xeon).", "phonopy, phonon dispersion from given force constants (7 atoms): 1 s on 4 vCPUs (Intel Xeon).", "Together these used 4.5 vCPU-hours."]}}